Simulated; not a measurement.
{"formula": "Mg2HfO4", "space_group": "C2/m", "property": "point defect", "of": {"defect": "Mn on Hf's site"}, "method": {"name": "r²SCAN supercell at one k-point, searched from several starting structures in PBEsol, relaxed in VASP, given its energies by single points in our DFT code, corrected for its size, and set against HSE06's band edges", "program": "VASP 6.6.1 for the supercells' structures, with our DFT code for their energies, our DFT code for the band edges and the permittivity, and pydefect 0.10.1 for the correction", "known_error": "Twenty-nine levels of Ti to Cu, nearly all in tetrahedral semiconductors, were 0.2 eV from measured ones on average, but both in gaps of over 3.5 eV were 0.8 too high; formation energies were 0.5 eV off for Schottky and Frenkel pairs, nearly all in halides, and a like calculation of neutral oxygen vacancies was 0.8 eV off. All those tests but the oxygen vacancies' had VASP's energies for the supercells, and not our DFT code's. The cells weren't relaxed again in our DFT code, which would usually change the energies only slightly. A capture's relaxation and emission peak are more sensitive to that."}, "notes": ["Charges from +3 to −3 were calculated, in a supercell of 63 atoms whose images lie 9.8 Å apart. There, at one mean-value k-point, away from Γ, VASP relaxed 46 defect structures with PBEsol, and then, with r²SCAN, the best at each charge that the defect held. A relaxation stops, often at its first step in the second functional, once it is predicted to gain under 4 meV more in the first or 8 meV in the second, and that gain is counted. One that runs out of steps may have up to 50 meV left. The size correction (after Kumagai and Oba) uses a static permittivity of 5.6 to 19.1 by axis.", "The remaining notes are on the crystal's structure and ground state.", "The gap in r²SCAN is typically 20 to 30% too narrow, by our tests."], "caution": "Some of these results are doubtful; see the notes after them.", "values": {"host_band_gap_eV": 5.49, "stable_charges": [0, -1, -2], "further_charges_may_be_stable": true, "transition_levels": [{"charges": "0/-1", "above_valence_band_eV": 2.76, "below_conduction_band_eV": 2.72}, {"charges": "-1/-2", "above_valence_band_eV": 4.11, "below_conduction_band_eV": 1.38}], "formation_energy_with_fermi_level_at_valence_band_top_eV": {"+3": 1.86, "+1": 1.53, "0": 1.27, "-1": 4.03, "-2": 8.14}, "formation_energy_with_fermi_level_in_mid_gap_eV": 1.27, "growth_for_these_energies": {"favours_the_defect": "most", "chemical_potentials_from_elements_at_0_K_eV": {"Mn": -4.46, "Hf": -9.21}, "in_equilibrium_with": ["the phases into which the crystal would decompose, in its place", "solid HfO₂ from the Materials Project", "solid MgO from the Materials Project", "solid Mg₆MnO₈ from the Materials Project"]}, "unpaired_electrons": {"0": 3, "-1": 4, "-2": 5}, "capture_of_a_carrier": {"charge_before": -1, "captures": "hole", "zero_phonon_line_eV": 2.76, "relaxation_energy_eV": 1.25, "mean_phonon_energy_meV": 56, "huang_rhys_factor": 22.3, "classical_barrier_to_nonradiative_capture_eV": 0.46, "emission_peak_if_radiative_eV": 1.51, "emission_width_at_300_K_eV": 0.7}}, "structure": {"cell": {"a": 10.979, "b": 3.302, "c": 5.133, "beta": 106.39}, "sites": [["Mg", "4i", 0.3538, 0, 0.4777], ["Hf", "2a", 0, 0, 0], ["O", "4i", 0.1628, 0, 0.3217], ["O", "4i", 0.4478, 0, 0.2057]], "relaxed_in": "r²SCAN", "starting_structure": "a calculated one from the Alexandria database"}, "ground_state": {"method": "r²SCAN", "program": "our DFT code", "energy_above_hull_meV_per_atom": 90, "magnetic_order": "none"}, "notes_on_the_results": {"notes": ["Aligned by the mean electrostatic potential, HSE06's valence-band top lies 0.76 eV below r²SCAN's, and its conduction-band bottom 0.26 eV above r²SCAN's, whose gap is 4.46 eV with the supercell's settings. These values leave out spin–orbit coupling, which hardly changes the ground state's gap. Unless it is said below, a deep level stays put while those edges move, so its depth changes by that edge's shift.", "The formation energies and levels are from single points in our DFT code with r²SCAN, at the same k-point, on the structures that VASP relaxed: the perfect cell's and the defect's at charges of +3, +1, 0, −1, −2 and −3. The elements' energies are our DFT code's too, as the chemical potentials are. The structures, the spins, the orbitals that decide which states count and the relaxation that follows a capture are VASP's. So are r²SCAN's own gap and band edges above, and the energy by which the perfect crystal traps a carrier, which therefore compares only roughly with the energies here. Any other structure's energy is VASP's, plus the two codes' difference at the nearest of those charges.", "No positive state was found to be stable in the gap (though the crossing (+1/0) lies only 0.26 eV inside the valence band).", "At a charge of 0, with three unpaired electrons and 95% of the atoms' spin on one Mn, it has 6 O at 1.92 to 2.03 Å, where Hf had 6 O at 2.06 to 2.12 Å. At a charge of −1, with four unpaired electrons and 96% of the atoms' spin on one Mn, it has 6 O at 1.91 to 2.19 Å, where Hf had 6 O at 2.06 to 2.12 Å. At a charge of −2, with five unpaired electrons and 95% of the atoms' spin on one Mn, it has 6 O at 2.06 to 2.32 Å, where Hf had 6 O at 2.06 to 2.12 Å.", "These energies put the crystal 90 meV per atom above its competing phases of other formulas, so it is taken as level with them, which narrows the chemical potentials' range or fixes them.", "At a charge of −1 the defect can capture a hole from the valence-band top, which frees 2.76 eV. The atoms then move, by 1.8 amu^½ Å in mass-weighted distance, and give 1.25 eV to phonons, so the emission peaks at 1.51 eV. Of that relaxation, 0.47 eV is the correction for the cell's size, mostly for the ions' polarisation beyond it. The motion and its forces are only those within the cell. By the forces that set off that motion, the phonons' mean energy is 56 meV, and so the Huang–Rhys factor is 22. That makes the band 0.62 eV wide at half its height in the cold, and 0.70 eV at 300 K. The two states' parabolas cross 0.46 eV up, which is the classical barrier to capture without light. Any error in HSE06's gap passes into these energies. Stiff modes rule the phonons' mean energy, so the Huang–Rhys factor is a lower bound. This isn't the light of a transition within Mn's own d or f shells, which wasn't calculated. The hole is taken from its band's edge, though by this method it first traps itself in this crystal, by 0.77 eV, which would lower the zero-phonon line by as much. In our tests in GaN, this method's emission peaks were 0.15 to 0.9 eV too low.", "At a charge of −1, −2 and −3 at least one starting structure didn't settle, or rearranged the whole cell, and is left out. Where Mn has a partly filled d or f shell, its levels are less sure, since r²SCAN misplaces such a shell. At a charge of +3 a state with four unpaired electrons lay lowest in PBEsol, but had some of its charge in a band. So the one that was kept, with no unpaired electrons, may be an excited state, and that charge more stable than it seems.", "With the Fermi level at the valence-band top, the formation energy is 17.71 eV at a charge of −3. By these runs that charge is never stable, and in a larger cell the defect may not keep it.", "O₂ is taken as no richer than at 1000 K and 1 bar, and all else is at 0 K. With the Fermi level less than 1.46 eV below the conduction-band bottom its energy is below zero, so it would form until it had pushed the Fermi level back. No growth is in equilibrium with so unstable a crystal. Its own atoms' chemical potentials are on average 0.09 eV higher than those that are used, and one element's may be many times that, which would shift the formation energies, but not the levels.", "At a charge of +1, where it isn't stable, the last carriers may be the band's own, which only so small a cell holds near the defect. Only the nearest neighbours are listed, so longer bonds may be left out. HSE06 often makes so wide a gap too narrow, by a few tenths of an eV or, in the widest, by over 2 eV, so levels may lie further from one edge or both than is given, and one just inside the true gap may be missed. The edges' error also passes into the formation energies of charged states, and of those with a shallow or localised carrier."]}, "run_times": {"this_property": ["Our DFT code, r²SCAN single point (7 atoms, 120 k-points): 6 s on 4 vCPUs (AMD EPYC).", "Our DFT code, HSE06 single point with band energies (7 atoms, 72 k-points, bands at 1 k-point): 24 s on 16 vCPUs (AMD EPYC).", "Our DFT code, r²SCAN single point with band energies (7 atoms, 225 k-points, bands at 4 k-points): 8 s on 4 vCPUs (AMD EPYC).", "Our DFT code, r²SCAN DFPT Γ-point phonons, permittivity and Born charges with their ground state (7 atoms, 120 k-points, further k-points of its own for the field's response): 14 s on 16 vCPUs (AMD EPYC).", "pydefect, finite-size charge corrections, 46 runs: 2 to 4 s each on 4 vCPUs (AMD EPYC), summing to 1.9 min.", "Our DFT code, r²SCAN single point, 7 runs (63 atoms, 1 k-point): from 19 s to 89 s (spin-polarised, charged cell) on 4 vCPUs (Intel Xeon), summing to 7.9 min.", "Its runs, timed or not, include those on the perfect crystal, and any on an element, but not those behind its hull of competing phases."]}}